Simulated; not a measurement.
{"formula": "Y6SbO12", "space_group": "R-3", "property": "plasma frequency and Fermi velocity", "method": {"name": "r²SCAN", "program": "The DFT code and BoltzTraP2 26.3.1", "known_error": "In our tests on 28 metals, its plasma frequencies missed the measured ones by 13% in the median and were mostly too high, most of all in the magnets Fe and FeSn, at 1.7 and 2.6 times the measured."}, "notes": ["BoltzTraP2 interpolated the bands from 426 irreducible k-points. The sums over the Fermi surface are at 300 K, without spin–orbit coupling. The plasma frequency is Drude's, unscreened. All electrons are taken to have one mean free path λ, which isn't calculated. Correlations that make electrons heavier are left out.", "These are the figures of the magnetic order that is given, and can change much with that order.", "The remaining notes are on the crystal's structure and ground state.", "Without a U, r²SCAN can turn an insulating oxide or halide with moments into a metal.", "r²SCAN can give a metal moments that are too large, or that the real one lacks, and can choose the wrong order."], "structure": {"cell": {"a": 9.8, "c": 9.296}, "sites": [["Y", "18f", 0.0485, 0.259, 0.6501], ["Sb", "3a", 0, 0, 0], ["O", "18f", 0.0359, 0.2234, 0.4009], ["O", "18f", 0.0418, 0.1926, 0.8895]], "relaxed_in": "r²SCAN", "starting_structure": "a calculated one from the Alexandria database"}, "values": {"plasma_frequency_eV": 0.7, "rms_fermi_velocity_1e5_m_per_s": 0.73, "resistivity_times_mean_free_path_1e-16_ohm_m2": 80.7, "lowest_plasma_frequency_eV": 0.47, "highest_plasma_frequency_eV": 0.79, "resistivity_times_mean_free_path_along_best_axis_1e-16_ohm_m2": 64.0, "resistivity_times_mean_free_path_along_worst_axis_1e-16_ohm_m2": 170, "spin_polarisation_of_current_percent": -100}, "ground_state": {"method": "r²SCAN", "program": "dft", "energy_above_hull_meV_per_atom": 27, "magnetic_order": "ferromagnetic"}, "notes_on_the_results": {"notes": ["The plasma frequency is 0.79 eV in the ab plane and 0.47 along c, with a root mean square of 0.70.", "The resistivity times λ is 64.0 × 10⁻¹⁶ Ω m² in the ab plane and 170 along c, with a harmonic mean of 80.7.", "The mean plasma frequency is 0.00 eV for the majority spin and 0.70 eV for the minority spin, which add in squares. In these sums the two spins have 0.00 and 0.47 states per eV and atom. With one relaxation time, the current's spin polarisation is 100%, in favour of the minority spin.", "The remaining notes are on the crystal's structure and ground state.", "The ground state's Fermi level lies about 0.1 eV below a gap of about 4.3 eV, with 1 hole between them for every 19 atoms."]}, "run_times": {"this_property": ["r²SCAN single point with band energies, 5 runs (19 atoms, 325 k-points, spin-polarised): from 22 s (bands at 60 k-points) to 81 s (bands at 426 k-points) on 16 vCPUs (AMD EPYC), summing to 3.8 min.", "BoltzTraP2, band interpolation and Boltzmann transport, 3 runs (19 atoms): from 4 s (9 bands, 60 irreducible k-points) to 6 s (10 bands, 426 irreducible k-points) on 4 vCPUs, summing to 14 s.", "Together these used 62 vCPU-minutes."]}}